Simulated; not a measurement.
{"formula": "Sr4GeAs4", "space_group": "P4_2/nmc", "property": "Bader charges", "method": {"name": "r²SCAN+rVV10, with Bader's analysis of the density", "program": "our DFT code", "known_error": "In our tests on over 100 crystals, our DFT code's and VASP's mean charges of an element differed by 0.01 e in the median, and by about 0.3 e at most, in perchlorates, where our DFT code's match a calculation with all the electrons."}, "notes": ["A Bader charge is not an oxidation state: in a salt it's usually smaller, and in an alloy it also counts how the atoms share the space.", "Our own script averages the atoms' charges, and gives any maximum of the density on a bond between two like atoms of a non-metal or metalloid to those atoms."], "caution": "The crystal's structure or ground state is in some doubt; see the notes after the results.", "structure": {"origin_choice": 2, "cell": {"a": 8.935, "c": 6.543}, "sites": [["Sr", "8g", 0.25, 0.017, 0.5634], ["Ge", "2a", 0.75, 0.25, 0.75], ["As", "8g", 0.25, 0.5196, 0.043]], "relaxed_in": "r²SCAN+rVV10", "starting_structure": "a calculated one from the Alexandria database"}, "values": {"mean_charges_e": {"Sr": 1.43, "Ge": 0.26, "As": -1.49}, "mean_basin_volumes_Å3": {"Sr": 20.5, "Ge": 17.1, "As": 40.5}}, "ground_state": {"method": "r²SCAN+rVV10", "program": "our DFT code", "energy_above_hull_meV_per_atom": 30, "magnetic_order": "none"}, "notes_on_the_results": {"notes": ["The remaining notes are on the crystal's structure and ground state.", "The crystal lies 30 meV per atom above another structure of this formula, one from the Materials Project in space group P-43n.", "In r²SCAN+rVV10, a gap as narrow as this crystal's is often half the real one, or less."]}, "run_times": {"this_property": ["Our DFT code, r²SCAN+rVV10 single point with Bader charges (18 atoms, 72 k-points): 54 s on 4 vCPUs (AMD EPYC)."]}}